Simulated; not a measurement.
{"formula": "Bi4O4I3Cl", "space_group": "Amm2", "property": "effective masses", "method": {"name": "r²SCAN+rVV10 without spin–orbit coupling or phonons, as the bare bands' conductivity masses, averaged over each edge's carriers at 300 K", "program": "The DFT code and BoltzTraP2 26.3.1", "known_error": "Without spin–orbit coupling, masses in compounds of Tl, Pb, Bi, Po or At can be far off, and in our tests on two lead chalcogenides were about four times the measured ones or more."}, "notes": ["The layers lie in the ab plane.", "A carrier's mass is the harmonic mean over directions.", "The distance to the next band is the least at one k-point, among the states within 0.1 eV of the edge.", "Spin–orbit coupling on its heavy atoms can change the masses markedly.", "Values are capped at 50 mₑ. A heavier mass is only rough, and the interpolation's noise can make it far too light.", "Coordinates of k are in the reciprocal axes of the conventional cell.", "The remaining notes are on the crystal's structure and ground state.", "The gap in r²SCAN+rVV10 is typically 20 to 30% too narrow, by our tests.", "With spin–orbit coupling a gap in r²SCAN+rVV10 is usually too narrow, so it needn't be nearer the real one than the gap without."], "structure": {"cell": {"a": 3.963, "b": 7.904, "c": 18.009}, "sites": [["Bi", "2a", 0, 0, 0], ["Bi", "2a", 0, 0, 0.4986], ["Bi", "4e", 0.5, 0.2469, 0.6359], ["O", "2b", 0.5, 0, 0.0696], ["O", "2b", 0.5, 0, 0.5656], ["O", "4d", 0, 0.2507, 0.0677], ["I", "2a", 0, 0, 0.2366], ["I", "4e", 0.5, 0.2458, 0.8964], ["Cl", "2a", 0, 0, 0.7122]], "relaxed_in": "r²SCAN+rVV10", "starting_structure": "a calculated one, made by putting other elements into a structure from the Materials Project or the Crystallography Open Database and relaxing it with the learned potential PET-OMat"}, "values": {"electron_mass_mₑ": 0.36, "electron_masses_by_direction_mₑ": {"along a": 0.25, "along b": 0.25, "along c": 3.7}, "electron_mass_within_layers_mₑ": 0.25, "electron_density_of_states_mass_mₑ": 0.58, "effective_density_of_conduction_states_at_300_K_per_cm3": 1.1e+19, "conduction_bottom_at": "zone-boundary point k = (0, 0, 1)", "distance_to_the_next_conduction_band_eV": 0.64, "hole_mass_mₑ": 0.83, "hole_masses_by_direction_mₑ": {"along b": 0.45, "along a": 0.73, "along c": "over 50"}, "hole_mass_within_layers_mₑ": 0.56, "hole_density_of_states_mass_mₑ": 2.8, "effective_density_of_valence_states_at_300_K_per_cm3": 1.2e+20, "valence_top_at": "zone-boundary point k = (0.5, 0, 0)", "distance_to_the_next_valence_band_eV": 0.12}, "ground_state": {"method": "r²SCAN+rVV10", "program": "dft", "energy_above_hull_meV_per_atom": 12, "magnetic_order": "none"}, "notes_on_the_results": {"notes": ["Holes, whose edge lies at the zone-boundary point k = (0.5, 0, 0): 0.45 mₑ along b, 0.73 along a and 440 along c, with a harmonic mean of 0.83. Within the layers the mass runs from 0.45 mₑ along b to 0.73 along a, with a harmonic mean of 0.56. Their density-of-states mass, with all bands and valleys, is 2.84 mₑ. At the edge's own wavevector, the next band lies 0.64 eV lower. Among the states within 0.1 eV of the edge, that vertical distance falls to about 0.12 eV."]}, "run_times": {"this_property": ["r²SCAN+rVV10 single point with band energies, 6 runs (12 atoms, 32 k-points): from 9 s (bands at 45 k-points) to 1.8 min (bands at 320 k-points) on 16 vCPUs, summing to 4.6 min.", "BoltzTraP2, band interpolation and Boltzmann transport (12 atoms, 5 bands, 753 irreducible k-points): 28 s on 4 vCPUs (AMD EPYC).", "Together these used 76 vCPU-minutes."]}}